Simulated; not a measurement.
{"formula": "Ba3CrO6", "space_group": "Cmc2_1", "property": "Seebeck coefficient against doping and temperature", "of": {"carriers": "holes"}, "method": {"name": "Boltzmann equation at a constant relaxation time, on r²SCAN's bands with spin–orbit coupling", "program": "The DFT code and BoltzTraP2 26.3.1", "known_error": "In our tests on 18 doped crystals with gaps under 1 eV in r²SCAN, it missed 76 measured coefficients by 24 μV/K in the median, and nine in ten by under 100."}, "notes": ["BoltzTraP2 interpolated the bands from 57 k-points that symmetry leaves distinct, and misses further points near the edges by about 2 meV.", "Each mass is that of one parabolic band with as many holes and the same conductivity or Seebeck coefficient. Those are of the holes alone, and count the undoped crystal's own among them.", "While one sign of carrier conducts, the coefficient depends on how the relaxation time changes with energy, and not on its length. The second set of values has scattering in proportion to the density of states, which in doped crystals missed measurements by more, nearly always falling short, and sometimes had the wrong sign.", "The highest power factor is sought among the dopings of 10¹⁷ to 10²¹ per cm³ that give the coefficient the carriers' own sign, and leave the Fermi level within 0.5 eV of the gap.", "Doping only moves the Fermi level in the static crystal's bands, which is crude at 10²¹ per cm³. Phonon drag and polarons are left out, and whether the crystal can be so doped or so heated isn't calculated."], "caution": "Some of these results are doubtful; see the notes after them.", "structure": {"cell": {"a": 10.083, "b": 12.743, "c": 6.285}, "sites": [["Ba", "4a", 0, 0.0964, 0], ["Ba", "8b", 0.206, 0.4017, 0.0157], ["Cr", "4a", 0, 0.3142, 0.5646], ["O", "4a", 0, 0.3038, 0.3037], ["O", "4a", 0, 0.4385, 0.6426], ["O", "8b", 0.1315, 0.2579, 0.6694], ["O", "8b", 0.1624, 0.0046, 0.2599]], "relaxed_in": "r²SCAN", "starting_structure": "a calculated one from the Alexandria database"}, "values": {"net_doping_per_cm3": [1e+18, 1e+19, 1e+20, 1e+21], "seebeck_coefficient_microvolt_per_K": {"300 K": [697, 498, 298, 81], "600 K": [709, 523, 323, 111], "900 K": [498, 495, 347, 145]}, "seebeck_coefficient_with_scattering_by_density_of_states_microvolt_per_K": {"300 K": [734, 535, 334, 108], "600 K": [734, 542, 341, 119], "900 K": [559, 517, 348, 137]}, "seebeck_coefficient_by_axis_microvolt_per_K": {"a": {"300 K": [669, 472, 274, 97], "600 K": [-286, 670, 507, 346], "900 K": [-500, -300, 486, 339]}, "b": {"300 K": [656, 458, 259, 67], "600 K": [-373, 553, 391, 240], "900 K": [-572, -462, 369, 280]}, "c": {"300 K": [697, 498, 298, 81], "600 K": [715, 523, 323, 111], "900 K": [550, 512, 346, 144]}}, "conductivity_over_relaxation_time_1e18_per_ohm_m_s": {"300 K": [0.0085, 0.085, 0.85, 8.3], "600 K": [0.0082, 0.077, 0.77, 7.0], "900 K": [0.053, 0.09, 0.63, 5.5]}, "conductivity_over_relaxation_time_by_axis_1e18_per_ohm_m_s": {"a": {"300 K": [2e-05, 0.0002, 0.0019, 0.015], "600 K": [7.4e-05, 0.00029, 0.0029, 0.039], "900 K": [0.0041, 0.0029, 0.0064, 0.079]}, "b": {"300 K": [2.7e-05, 0.00027, 0.0025, 0.017], "600 K": [6.7e-05, 0.00024, 0.0024, 0.025], "900 K": [0.0035, 0.0023, 0.0034, 0.035]}, "c": {"300 K": [0.026, 0.26, 2.5, 25], "600 K": [0.024, 0.23, 2.3, 21], "900 K": [0.15, 0.26, 1.9, 16]}}, "undoped_seebeck_coefficient_microvolt_per_K": {"600 K": 703, "900 K": 495}, "undoped_seebeck_coefficient_with_scattering_by_density_of_states_microvolt_per_K": {"600 K": 839, "900 K": 564}, "undoped_seebeck_coefficient_by_axis_microvolt_per_K": {"a": {"600 K": -878, "900 K": -513}, "b": {"600 K": -880, "900 K": -577}, "c": {"600 K": 810, "900 K": 553}}, "undoped_conductivity_over_relaxation_time_1e18_per_ohm_m_s": {"600 K": 0.002, "900 K": 0.05}, "undoped_conductivity_over_relaxation_time_by_axis_1e18_per_ohm_m_s": {"a": {"600 K": 0.0002, "900 K": 0.0043}, "b": {"600 K": 0.00019, "900 K": 0.0037}, "c": {"600 K": 0.0057, "900 K": 0.14}}, "undoped_carriers_of_each_sign_per_cm3": {"600 K": 2.4e+17, "900 K": 7.4e+18}, "fermi_level_below_the_valence_band_top_eV": {"300 K": [-0.17, -0.11, -0.05, 0.05], "600 K": [-0.36, -0.24, -0.12, 0.04], "900 K": [-0.41, -0.36, -0.21, 0.0]}, "conductivity_mass_in_electron_masses": {"300 K": [3.3, 3.3, 3.3, 3.4], "600 K": [3.6, 3.6, 3.7, 4.0], "900 K": [4.5, 4.5, 4.5, 5.2]}, "seebeck_mass_in_electron_masses": {"300 K": [4.8, 4.8, 4.7, 2.8], "600 K": [2.9, 2.9, 2.8, 2.0], "900 K": [2.3, 2.3, 2.3, 1.9]}, "highest_power_factor_over_relaxation_time_1e10_W_per_m_K2_s": {"300 K": 10, "600 K": 12, "900 K": 13}, "doping_at_that_power_factor_per_cm3": {"300 K": 3e+20, "600 K": 4e+20, "900 K": 6e+20}, "seebeck_coefficient_at_that_power_factor_microvolt_per_K": {"300 K": 191, "600 K": 192, "900 K": 196}, "gap_of_these_bands_eV": 0.94}, "ground_state": {"method": "r²SCAN", "program": "dft", "energy_above_hull_meV_per_atom": 18, "magnetic_order": "none"}, "notes_on_the_results": {"notes": ["The undoped crystal's own electrons and holes change the coefficient by 10 μV/K or more up to 10¹⁸ per cm³ at 600 K and up to 10¹⁹ at 900 K, and the second set's often at heavier doping and lower temperature too. Those values hang on the gap, and on giving electrons and holes the same relaxation time. r²SCAN usually makes a gap too narrow. HSE06 gives these bands a gap of 1.86 eV.", "The bands have a gap of 0.94 eV, against a gap of 0.94 eV without spin–orbit coupling.", "Within 0.3 eV of their top, the valence bands have maxima at the zone-boundary point k = (0, 1, 0) (one valley), at the zone-boundary point k = (0, 0, 0.5) (one valley, 0.25 eV lower) and at a point near k = (0.17, 1, 0.28) (2 valleys, 0.29 eV lower). Here k is in the reciprocal axes of the conventional cell. Valleys with a barrier of under 15 meV between them count as one.", "The undoped values hang on the gap, and the coefficient above all on the assumption that electrons and holes have the same relaxation time. At 300 K the gap is too wide for the sums to give them.", "The values without an axis are for grains of all orientations side by side. It can conduct under 5% as well along a and along b as it does at best, so the coefficient there is of little use, and a few carriers of the other sign can set it.", "The remaining notes are on the crystal's structure and ground state.", "At its size, the gap in r²SCAN is typically 20 to 40% too narrow, by our tests, and can be under half the real one."]}, "run_times": {"this_property": ["r²SCAN+SOC single point with band energies, 2 runs (20 atoms, 54 k-points): 76 s (bands at 24 k-points) and 3.3 min (bands at 73 k-points) on 16 vCPUs (Intel Xeon).", "BoltzTraP2, band interpolation and Boltzmann transport (20 atoms, 32 bands, 57 irreducible k-points): 4 s on 4 vCPUs (Intel Xeon).", "BoltzTraP2, band interpolation and search for valleys (20 atoms, 32 bands, 57 irreducible k-points): 2 s on 4 vCPUs (Intel Xeon).", "Together these used 74 vCPU-minutes."]}}